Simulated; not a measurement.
{"reaction": "[Ge(OH)₆]²⁻ + C₆H₈O₇ ⇌ [Ge(C₆H₄O₇)(OH)₂(H₂O)]²⁻ + 3 H₂O", "what": "Exchange of hydroxide, oxide or water for C₆H₈O₇, to give Ge(IV) with 1 × citrate, at a net charge of −2", "ligand": {"name": "citrate", "as_a_neutral_molecule": "C₆H₈O₇", "SMILES_without_its_movable_protons,_and_with_its_donors_numbered": "[O-:1]C(CC([O-:4])=[O:5])(CC([O-:6])=[O:7])C([O-:2])=[O:3]"}, "about": "An equilibrium in water at 25 °C and infinite dilution, of the sort that decides what wet etches, cleans and polishes dissolve and keep in solution. A complex here has one central atom, and is given in its lowest form found, with whatever number of bound waters that has. Ions and ligands are crossed to fill series, so many of these species would really precipitate, polymerise or react further, or form too slowly to be seen, and none of that is considered.", "series": ["Exchange of hydroxide, oxide or water for C₆H₈O₇, to give M(IV) with 1 × citrate, at a net charge of −2", "Exchange of hydroxide, oxide or water for L, with a charge of 0, to give Ge(IV) with 1 × L, at a net charge of −2", "Exchange of hydroxide, oxide or water for C₆H₈O₇, to give Ge(IV) with n × citrate, at a net charge of −2", "Exchange of hydroxide, oxide or water for C₆H₈O₇, to give Ge(IV) with 1 × citrate, at a net charge of q"], "method": {"solvent": "There are two models of the water, both inside a continuum. The fuller one gives each solute 12 explicit outer waters, beyond any that are bound to its centre. The other has no outer waters. The continuum has no hydrogen bonds, and hydrates small or highly charged ions too weakly, so without outer waters a reaction that neutralises charge is often too favourable by many powers of ten.", "structures": "The learned potential OrbMol-v2, with a cheap continuum and corrections from DFT, searched the number of bound waters, the donors, the protons' places, the shape and the conformation. The lowest forms were then relaxed in B3LYP-D4 by PySCF, in C-PCM water with SMD's radii, with def2-SVP on H to F, def2-TZVP on heavier atoms (less the main groups' f functions), and diffuse functions on N, chalcogens and halogens. They were ranked by their free energy in ωB97M-V, the main method, less 8 kJ/mol for each bound water, which is our estimate of its gain from outer waters. The lowest was given outer waters, as were any close second and any likely form with one or two more bound waters, which may last only among outer ones. The lowest of those was then taken, by that method and the potential's vibrations, or by DFT's own where those were in doubt. It's used in every method. The model with no outer waters uses the form from which that cluster was begun, which needn't be its own lowest. Except under its clusters, a species is described below as it is with no outer waters.", "outer_waters": "The learned potential searched about 250 arrangements of the outer waters on that form, and B3LYP-D4 relaxed the whole of the likeliest cluster in which the solute keeps its protons and ligands. Its vibrations are from one-sided differences of DFT's forces, less the potential's estimate of their anharmonic error. A solute X has the chemical potential of X(H₂O)₁₂, less that of (H₂O)₁₂ at a twelfth of the liquid's concentration. One minimum so stands for the liquid's many arrangements. Bound waters may come off as it relaxes, which leaves more than 12 outer ones, and those further ones are subtracted at water's own chemical potential. The solute's conformation isn't searched again among the waters, so it may keep an inner hydrogen bond that they would really open. A free ligand, or an ion with only water's ligands, usually has the mean of two or three independent searches. Any CCSD(T) value with outer waters is ωB97M-V's, plus what CCSD(T) changes in the reaction without them, in which each proton is for this counted as H₃O⁺ less H₂O. There is none if a species has another form among the waters.", "free_energies": "All methods share the terms for nuclear motion: a rigid rotor with B3LYP-D4's unscaled harmonic vibrations, from differences of its forces, with Grimme's free-rotor entropy for modes under about 100 cm⁻¹. Small imaginary wavenumbers, which waters' nearly free turns often give, count as real. The terms include the spin's multiplicity and the symmetry number, which for a complex and its clusters is that of its donors on the nearest ideal polyhedron, halved if it's chiral and its ligand isn't. A linear complex has the whole molecule's, if that is larger. Other forms, conformers and orbital degeneracy aren't counted. Solutes are at 1 mol/L, and water is the pure liquid.", "open_forms": "Where one of the free ligand's lowest forms was closed by a hydrogen bond from an acidic OH, its open conformers were searched too, and the lowest was also given outer waters, unless it lay far higher.", "energies": "Final energies are single points by PySCF, in the def2-TZVPD basis with density fitting, in SMD's continuum of water at 25 °C, with SMD18's radii for Br and I and at least 2 Å for each metal. Elements past Kr have def2's scalar-relativistic core potentials, and there is no other relativity, no spin–orbit coupling and no counterpoise correction. The second continuum is C-PCM, with 1.2 times the van der Waals radii (1.32 Å for H, and at least 2.4 Å for metals) and no surface tensions. The values in a vacuum are on the same structures. There most ions with two or more negative charges don't bind their last electrons, which only the basis holds in.", "water": "With outer waters, a water molecule's chemical potential is the step from (H₂O)₁₂ to (H₂O)₁₃, by the means of about 16 searches of each. Without them, it's that of one molecule in the continuum, at 55.34 mol/L.", "properties": "Charges, spins and Wiberg's bond orders are of ωB97M-V's orbitals in SMD, in intrinsic atomic orbitals that are built on the free atoms' Hartree–Fock orbitals. The frontier levels are that calculation's too, where the lowest empty one is often a diffuse state, and the dipole is about the centre of mass.", "tests": "Of 464 species that were searched again with twice the starts, 13 came out over 14 kJ/mol lower with outer waters, which is 2.5 powers of ten in a constant, and 13 as much higher. The largest fall was 25 kJ/mol. Of 925 searches of outer waters on ions that had several, 1 ended over 25 kJ/mol above their middle one, or the lower of two. Such a stray is left out, but wouldn't be noticed in a complex with a ligand, which nearly always has only one. In 189 reactions with no outer waters, ωB97M-V/def2-QZVPPD was 2.9 kJ/mol from the main method on average (4.2% of their free energies' mean size). In 189 reactions with no outer waters, ωB97M-V by Psi4 was 0.9 kJ/mol from the main method on average (1.3% of their free energies' mean size).", "runs": "The runs below include those on rival forms, whose warnings needn't apply to the forms that are used."}, "results": [{"model": "with 12 outer waters", "equation": "[Ge(OH)₆]²⁻ + C₆H₈O₇ ⇌ [Ge(C₆H₄O₇)(OH)₂(H₂O)]²⁻ + 3 H₂O", "known_error": "We found too few measured constants of this sort to check it. As a rough guide, this is the check of our binding constants. Against 553 binding constants that were measured, or follow from measured constants, ωB97M-V's values with 12 outer waters were 2.5 powers of ten off on average (50% of their mean size), with a mean error of +1.8.", "scatter": "Independent searches of one solute's outer waters scatter by about 6 kJ/mol, which here is a standard deviation of about 1.3 in the value.", "log₁₀ K of exchange": {"ωB97M-V": 16.6, "PBE0-D3(BJ)": 18.1, "r²SCAN-D4": 14.0}, "agreement": "The 3 methods agree in sign, and span 4.1, or 25% of ωB97M-V's value. They share the structures and the model of the water, whose errors aren't in that spread."}, {"model": "with no outer waters", "equation": "[Ge(OH)₆]²⁻ + C₆H₈O₇ ⇌ [Ge(C₆H₄O₇)(OH)₂(H₂O)]²⁻ + 3 H₂O", "known_error": "We found too few measured constants of this sort to check it. As a rough guide, this is the check of our binding constants. Against 553 binding constants that were measured, or follow from measured constants, ωB97M-V's values with no outer waters were 9.3 powers of ten off on average (185% of their mean size), with a mean error of +9.3.", "log₁₀ K of exchange": {"ωB97M-V": 26.7, "PBE0-D3(BJ)": 27.9, "r²SCAN-D4": 26.6, "LC-ωPBE-D3(BJ)": 28.7}, "agreement": "The 4 methods agree in sign, and span 2.1, or 8% of ωB97M-V's value. They share the structures and the model of the water, whose errors aren't in that spread.", "in_another_continuum": {"ωB97M-V in C-PCM": 31.8}}], "free_energy's_parts_kJ_per_mol": {"ωB97M-V energy in a vacuum": -290.2, "ωB97M-V SMD solvation": 180.1, "B3LYP-D4 nuclear motion, with spin and symmetry": -42.1, "total with no outer waters": -152.2, "ωB97M-V change to the model with outer waters": 57.3, "total with 12 outer waters": -94.9}, "species": [{"species": "[Ge(OH)₆]²⁻", "spin": "singlet", "coordination_number": 6, "shape": "octahedral", "bonds_to_the_centre": [{"donor": "OH", "B3LYP-D4_lengths_Å": [1.923, 1.923, 1.924, 1.924, 1.924, 1.924], "ωB97M-V_bond_orders": [0.54, 0.54, 0.54, 0.54, 0.54, 0.54]}], "ωB97M-V_charges_e": {"Ge": 1.64, "OH, on average": -0.61}, "most_positive_proton": {"on": "O", "ωB97M-V_charge_e": 0.369, "B3LYP-D4_bond_length_Å": 0.968}, "ωB97M-V_levels_eV": {"highest filled": -9.726, "lowest empty": 0.835}, "ωB97M-V_dipole_D": 0.03, "ωB97M-V_SMD_solvation_energy_kJ_per_mol": -951.3, "B3LYP-D4_zero_point_energy_kJ_per_mol": 206.8, "B3LYP-D4_symmetric_stretch_of_the_bonds_to_the_centre_cm⁻¹": 544, "symmetry_number": 24, "searched": {"relaxations by the learned potential": 264, "constitutions ranked by DFT": 7, "forms that DFT began to relax": 6}, "its_clusters_with_outer_waters": [{"hydrogen_bonds_given_to_the_outer_waters": 4, "hydrogen_bonds_taken_from_them": 10, "ωB97M-V_charge_on_them_e": -0.78, "B3LYP-D4_bonds_to_the_centre_Å": {"OH": [1.905, 1.908, 1.915, 1.922, 1.926, 1.935]}, "ωB97M-V_chemical_potential_less_that_with_no_outer_waters_kJ_per_mol": -42.0}, {"hydrogen_bonds_given_to_the_outer_waters": 4, "hydrogen_bonds_taken_from_them": 10, "ωB97M-V_charge_on_them_e": -0.8, "B3LYP-D4_bonds_to_the_centre_Å": {"OH": [1.906, 1.907, 1.912, 1.922, 1.925, 1.933]}, "ωB97M-V_chemical_potential_less_that_with_no_outer_waters_kJ_per_mol": -44.6}, {"hydrogen_bonds_given_to_the_outer_waters": 2, "hydrogen_bonds_taken_from_them": 10, "ωB97M-V_charge_on_them_e": -0.8, "B3LYP-D4_bonds_to_the_centre_Å": {"OH": [1.903, 1.911, 1.911, 1.919, 1.929, 1.93]}, "ωB97M-V_chemical_potential_less_that_with_no_outer_waters_kJ_per_mol": -47.6}]}, {"species": "C₆H₈O₇", "spin": "singlet", "the_ligands'_movable_protons_are_on": {"alcohol O": 1, "carboxyl O (like atom 4)": 2, "carboxyl O (like atom 2)": 1}, "most_positive_proton": {"on": "O", "ωB97M-V_charge_e": 0.437, "B3LYP-D4_bond_length_Å": 0.977}, "ωB97M-V_most_negative_donor's_charge_e": -0.63, "ωB97M-V_levels_eV": {"highest filled": -10.718, "lowest empty": 0.805}, "ωB97M-V_dipole_D": 6.27, "ωB97M-V_SMD_solvation_energy_kJ_per_mol": -93.7, "B3LYP-D4_zero_point_energy_kJ_per_mol": 398.0, "symmetry_number": 1, "searched": {"relaxations by the learned potential": 528, "constitutions ranked by DFT": 5, "forms that DFT began to relax": 12}, "other_forms": [{"form": "C₆H₈O₇", "spin": "singlet", "the_ligands'_movable_protons_are_on": {"alcohol O": 1, "carboxyl O (like atom 4)": 2, "carboxyl O (like atom 2)": 1}, "conformation": "closed by a hydrogen bond from an acidic OH to another of its oxygens", "free_energy_above_it_with_no_outer_waters_kJ_per_mol": {"ωB97M-V": 4.2, "PBE0-D3(BJ)": 1.1, "r²SCAN-D4": 2.1, "LC-ωPBE-D3(BJ)": 2.2}}], "forms_compared_with_outer_waters": {"about": "Each is from its own search, and as DFT left it. Their free energies are by ωB97M-V and the learned potential's vibrations, and are unsure by about 10 kJ/mol. ", "forms": [{"form": "C₆H₈O₇", "spin": "singlet", "the_ligands'_movable_protons_are_on": {"alcohol O": 1, "carboxyl O (like atom 4)": 2, "carboxyl O (like atom 2)": 1}, "free_energy_kJ_per_mol": 0}, {"form": "C₆H₈O₇", "spin": "singlet", "the_ligands'_movable_protons_are_on": {"alcohol O": 1, "carboxyl O (like atom 4)": 2, "carboxyl O (like atom 2)": 1}, "conformation": "closed by a hydrogen bond from an acidic OH to another of its oxygens", "free_energy_kJ_per_mol": 3}]}, "its_clusters_with_outer_waters": [{"hydrogen_bonds_given_to_the_outer_waters": 3, "hydrogen_bonds_taken_from_them": 6, "ωB97M-V_charge_on_them_e": 0.13, "ωB97M-V_chemical_potential_less_that_with_no_outer_waters_kJ_per_mol": -11.0}, {"hydrogen_bonds_given_to_the_outer_waters": 3, "hydrogen_bonds_taken_from_them": 5, "ωB97M-V_charge_on_them_e": 0.15, "ωB97M-V_chemical_potential_less_that_with_no_outer_waters_kJ_per_mol": -15.3}, {"hydrogen_bonds_given_to_the_outer_waters": 3, "hydrogen_bonds_taken_from_them": 6, "ωB97M-V_charge_on_them_e": 0.14, "ωB97M-V_chemical_potential_less_that_with_no_outer_waters_kJ_per_mol": -0.6}]}, {"species": "[Ge(C₆H₄O₇)(OH)₂(H₂O)]²⁻", "spin": "singlet", "coordination_number": 6, "shape": "octahedral", "opposite_each_other": ["H₂O and carboxyl O (like atom 4) of C₆H₄O₇", "OH and alcohol O of C₆H₄O₇", "OH and carboxyl O (like atom 2) of C₆H₄O₇"], "bonds_to_the_centre": [{"donor": "alcohol O of C₆H₄O₇", "B3LYP-D4_lengths_Å": [1.842], "ωB97M-V_bond_orders": [0.59]}, {"donor": "carboxyl O (like atom 2) of C₆H₄O₇", "B3LYP-D4_lengths_Å": [1.966], "ωB97M-V_bond_orders": [0.44]}, {"donor": "carboxyl O (like atom 4) of C₆H₄O₇", "B3LYP-D4_lengths_Å": [1.968], "ωB97M-V_bond_orders": [0.45]}, {"donor": "OH", "B3LYP-D4_lengths_Å": [1.819, 1.829], "ωB97M-V_bond_orders": [0.69, 0.67]}, {"donor": "H₂O", "B3LYP-D4_lengths_Å": [2.143], "ωB97M-V_bond_orders": [0.31]}], "ωB97M-V_charges_e": {"Ge": 1.68, "C₆H₄O₇": -2.79, "OH, on average": -0.51, "H₂O": 0.12}, "most_positive_proton": {"on": "O", "ωB97M-V_charge_e": 0.427, "B3LYP-D4_bond_length_Å": 0.972}, "ωB97M-V_levels_eV": {"highest filled": -9.442, "lowest empty": 0.822}, "ωB97M-V_dipole_D": 9.96, "ωB97M-V_SMD_solvation_energy_kJ_per_mol": -772.4, "B3LYP-D4_zero_point_energy_kJ_per_mol": 418.7, "symmetry_number": 0.5, "searched": {"relaxations by the learned potential": 308, "constitutions ranked by DFT": 32, "forms that DFT began to relax": 9}, "other_forms": [{"form": "[Ge(C₆H₅O₇)(OH)₃]²⁻", "spin": "singlet", "shape": "octahedral", "donors": {"alcohol O of C₆H₅O₇": 1, "carboxyl O (like atom 4) of C₆H₅O₇": 1, "carboxyl O (like atom 2) of C₆H₅O₇": 1, "OH": 3}, "the_ligands'_movable_protons_are_on": {"carboxyl O (like atom 4)": 1}, "free_energy_above_it_with_no_outer_waters_kJ_per_mol": {"ωB97M-V": -11.9, "PBE0-D3(BJ)": -14.5, "r²SCAN-D4": -13.9, "LC-ωPBE-D3(BJ)": -14.1}}], "B3LYP-D4_harmonic_wavenumbers_cm⁻¹": "34 63 86 109 132 157 167 192 203 220 233 237 245 262 272 282 289 290 301 310 341 360 412 437 453 528 557 585 594 618 628 653 677 697 725 739 826 866 892 909 934 936 942 943 958 1080 1098 1193 1200 1268 1301 1325 1341 1373 1390 1399 1416 1553 1611 1639 1692 3058 3065 3099 3115 3118 3777 3797 3803", "B3LYP-D4_atoms_Å": "Ge 0.000 0.000 0.000; O -0.440 0.801 1.600; C 0.717 1.006 2.379; C 1.349 2.335 1.919; C 1.549 2.479 0.406; O 1.072 1.594 -0.427; O 2.165 3.466 -0.011; C 0.316 0.985 3.848; C -0.334 -0.333 4.306; O -0.375 -1.326 3.514; O -0.783 -0.353 5.482; C 1.749 -0.112 2.090; O 1.558 -0.718 0.961; O 2.702 -0.338 2.836; H 2.320 2.520 2.403; H 0.679 3.157 2.219; H -0.397 1.803 4.035; H 1.188 1.175 4.493; O 0.591 -0.969 -1.421; O -0.900 -1.725 0.900; O -1.556 0.485 -0.831; H -0.031 -0.875 -2.158; H -1.861 -1.743 0.758; H -0.767 -1.574 1.884; H -2.068 1.076 -0.259", "forms_compared_with_outer_waters": {"about": "Each is from its own search, and as DFT left it. Their free energies are by ωB97M-V and the learned potential's vibrations, and are unsure by about 10 kJ/mol. ", "forms": [{"form": "[Ge(C₆H₄O₇)(OH)₂(H₂O)]²⁻", "spin": "singlet", "shape": "octahedral", "donors": {"alcohol O of C₆H₄O₇": 1, "carboxyl O (like atom 4) of C₆H₄O₇": 1, "carboxyl O (like atom 2) of C₆H₄O₇": 1, "OH": 2, "H₂O": 1}, "free_energy_kJ_per_mol": 0}, {"form": "[Ge(C₆H₅O₇)(OH)₃]²⁻", "spin": "singlet", "shape": "octahedral", "donors": {"alcohol O of C₆H₅O₇": 1, "carboxyl O (like atom 4) of C₆H₅O₇": 1, "carboxyl O (like atom 2) of C₆H₅O₇": 1, "OH": 3}, "the_ligands'_movable_protons_are_on": {"carboxyl O (like atom 4)": 1}, "free_energy_kJ_per_mol": 0}]}, "its_clusters_with_outer_waters": [{"hydrogen_bonds_given_to_the_outer_waters": 2, "hydrogen_bonds_taken_from_them": 9, "ωB97M-V_charge_on_them_e": -0.52, "B3LYP-D4_bonds_to_the_centre_Å": {"alcohol O of C₆H₄O₇": [1.85], "carboxyl O (like atom 2) of C₆H₄O₇": [1.968], "carboxyl O (like atom 4) of C₆H₄O₇": [1.982], "OH": [1.822, 1.835], "H₂O": [2.051]}, "ωB97M-V_chemical_potential_less_that_with_no_outer_waters_kJ_per_mol": -23.5}], "the_first_cluster's_B3LYP-D4_atoms_Å": "Ge 0.000 0.000 0.000; O -0.203 0.798 1.657; C 1.050 1.084 2.237; C 1.509 2.448 1.685; C 1.482 2.558 0.160; O 0.893 1.673 -0.576; O 2.039 3.538 -0.369; C 0.899 1.041 3.750; C 0.389 -0.307 4.271; O 0.362 -1.310 3.502; O 0.033 -0.338 5.485; C 2.089 0.042 1.761; O 1.756 -0.576 0.676; O 3.171 -0.108 2.333; H 2.520 2.712 2.027; H 0.824 3.224 2.065; H 0.197 1.826 4.068; H 1.858 1.255 4.246; O 0.433 -0.853 -1.550; O -0.622 -1.724 0.922; O -1.681 0.456 -0.576; H -0.362 -1.013 -2.098; H -1.622 -1.808 0.992; H -0.305 -1.633 1.858; H -2.236 0.782 0.149; O -2.704 0.470 2.763; H -1.781 0.615 2.455; H -2.972 -0.352 2.307; O -1.105 -2.393 6.825; H -0.699 -1.629 6.334; H -2.007 -2.107 7.030; O 3.257 5.502 1.144; H 3.465 6.206 0.513; H 2.821 4.802 0.603; O 4.346 -1.898 -1.725; H 3.734 -1.249 -2.151; H 3.828 -2.715 -1.658; O -3.208 -1.955 1.355; H -3.282 -2.762 1.937; H -3.831 -2.079 0.623; O -0.846 -3.619 4.329; H -1.035 -3.381 5.264; H -0.390 -2.804 3.995; O 0.107 1.850 7.100; H 0.088 1.060 6.502; H -0.154 1.507 7.967; O -3.189 -4.030 3.055; H -3.114 -4.891 2.618; H -2.318 -3.898 3.523; O -2.227 -1.096 -2.716; H -2.586 -1.953 -2.439; H -2.263 -0.531 -1.907; O 2.616 -0.097 -2.896; H 1.769 -0.344 -2.431; H 2.482 -0.355 -3.821; O 3.055 2.699 -2.896; H 2.667 3.033 -2.060; H 2.884 1.732 -2.874; O 5.272 -1.186 0.817; H 4.902 -1.415 -0.065; H 4.507 -0.848 1.333"}], "run_times": ["a search by a learned potential (OrbMol-v2, with a cheap continuum), with single points by B3LYP-D4 in C-PCM water in PySCF, 2 runs (3 to 13 atoms): 18 to 113 s each on 8 vCPUs (AMD EPYC).", "relaxation of the likeliest forms by B3LYP-D4 in C-PCM water, in PySCF, 3 runs (13 to 21 atoms): 127 to 549 s each on 8 vCPUs (AMD EPYC, Intel Xeon).", "a search by a learned potential (OrbMol-v2, with a cheap continuum), with single points and forces by B3LYP-D4 in C-PCM water in PySCF (13 atoms): 103 s on 8 vCPUs (Intel Xeon).", "relaxation of the likeliest forms by B3LYP-D4 in C-PCM water, in PySCF (3 atoms): 17 s on 4 vCPUs (AMD EPYC).", "vibrations by B3LYP-D4 in C-PCM water, in PySCF (3 atoms): 5 s on 4 vCPUs (AMD EPYC).", "def2-TZVPD single points in PySCF, in four functionals in SMD water, and in ωB97M-V also in C-PCM and a vacuum, 12 runs (3 to 21 atoms): 11 to 1,113 s each on 4 vCPUs (AMD EPYC, Intel Xeon).", "vibrations by B3LYP-D4 in C-PCM water, in PySCF, 5 runs (13 to 25 atoms): 119 to 1,222 s each on 16 vCPUs (AMD EPYC, Intel Xeon).", "a search of outer waters by a learned potential (OrbMol-v2, with a cheap continuum), 11 runs (49 to 61 atoms): 713 to 1,364 s each on 32 vCPUs (AMD EPYC, Intel Xeon).", "relaxation with outer waters by B3LYP-D4 in C-PCM water, in PySCF, 9 runs (49 to 57 atoms): 641 to 1,266 s each on 16 vCPUs (AMD EPYC, Intel Xeon).", "vibrations with outer waters by B3LYP-D4 in C-PCM water, in PySCF, 19 runs (49 to 61 atoms): 1,299 to 2,961 s each on 32 vCPUs (AMD EPYC, Intel Xeon).", "def2-TZVPD single points in PySCF, in three functionals in SMD water, 3 runs (49 atoms): 941 to 946 s each on 16 vCPUs (AMD EPYC).", "a search by a learned potential (OrbMol-v2, with a cheap continuum), with single points by B3LYP-D4 in C-PCM water in PySCF (21 atoms): 308 s on 16 vCPUs (AMD EPYC).", "a search by a learned potential (OrbMol-v2, with a cheap continuum), with single points and forces by B3LYP-D4 in C-PCM water in PySCF, 2 runs (21 to 31 atoms): 368 to 1,135 s each on 16 vCPUs (AMD EPYC).", "def2-TZVPD single points in PySCF, in three functionals in SMD water, 8 runs (57 to 61 atoms): 830 to 1,426 s each on 32 vCPUs (AMD EPYC, Intel Xeon).", "relaxation of the likeliest forms by B3LYP-D4 in C-PCM water, in PySCF (28 atoms): 955 s on 16 vCPUs (AMD EPYC).", "def2-TZVPD single points in PySCF, in four functionals in SMD water, and in ωB97M-V also in C-PCM and a vacuum, 4 runs (25 to 28 atoms): 843 to 1,046 s each on 8 vCPUs (AMD EPYC, Intel Xeon).", "relaxation with outer waters by B3LYP-D4 in C-PCM water, in PySCF, 2 runs (61 atoms): 1,084 to 1,188 s each on 32 vCPUs (AMD EPYC, Intel Xeon)."]}